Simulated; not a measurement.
{"material": "amorphous Al₈₀Si₁₂B₈ oxynitride with 27% N", "family": "silicate glasses and oxynitrides", "design": {"base": "Al", "second": "Si", "second_percent": 12, "third": "B", "third_percent": 8, "fourth": null, "fourth_percent": 0, "nitrogen": 27}, "nominal_atomic_percent": {"Al": 33.69, "B": 3.37, "N": 15.63, "O": 42.26, "Si": 5.05}, "method": "The learned potential PET-MAD-S 1.6 cooled 6 melts of about 101 atoms (starting temperature 3500 to 4000 K) at 96 to 110 K/ps, with its pressure corrected to DFT's, to 45% of their starting temperature, and then to 300 K in a few ps. r²SCAN+rVV10 then relaxed each glass's atoms and volume at 0 K. Springs kept the hot anions from pairing. So fast a quench leaves more disorder than a real glass has, and the composition may really crystallise or unmix. VASP then calculated the cells in r²SCAN+rVV10 at one k-point, without spin. A cell counts as relaxed if no force is over 0.15 eV/Å. A learned potential proposes how the ions follow a strain or a field, and directions in which it slides are pinned. That can leave one cell's modulus a fifth too high. The moduli are Voigt's averages, an upper bound. Neighbours are counted within 1.32 times the cation's usual distance to its three nearest anions, and their means are over the cations. The mean bond length averages each kind of bond's median. The formation energy is from the elements' crystals and molecules, whose runs had their own cutoff and k-meshes, with no correction. The electrons' responses are plain r²SCAN's. The spectrum is of independent electrons on a finer mesh, with the empty bands raised by HSE06's shift. Tauc's line is fitted where α is 30,000 to 200,000 per cm, and no gap is given where it ends well below the cells' lowest transitions. The index is at 633 nm, from ε∞ in a finite field, with that spectrum's dispersion.", "check_against_measurements": {"summary": "Against measurements on dense films and bulk glasses of oxides and oxynitrides, this method's mean error, and its root-mean-square error in a change, were: density 1% low and 5% (45 cases); Young's modulus 18% low and 21% (29 cases); index 1% high and 3% (34 cases); dielectric constant κ 3% low and 37% (76 cases); Tauc gap 13% low and 23% (31 cases, and 1 with no value). Over amorphous materials of all sorts, they were 1% high and 2% for 50 bond lengths, and 1% high and 13% for 53 coordination numbers. No formation energy or thermal conductivity was compared.", "properties": {"density": {"bar": "met", "least_change_taken_as_resolved": "12%"}, "Young's modulus": {"bar": "missed, with an error in a change of 21% (23% among films), against a bar of 11% and 64% for predicting no change", "least_change_taken_as_resolved": "26%"}, "refractive index": {"bar": "missed, with an error in a change of 4.1% among films, against a bar of 3.5% and 19% for predicting no change", "least_change_taken_as_resolved": "7%"}, "dielectric constant κ": {"bar": "missed, with an error in a change of 37% (45% among films), against a bar of 15% and 90% for predicting no change", "least_change_taken_as_resolved": "45%"}, "Tauc gap": {"bar": "missed, with an error in a change of 23%, against a bar of 9% and 39% for predicting no change", "least_change_taken_as_resolved": "26%"}, "mean bond length": {"bar": "missed, with an error in a change of 2.7% among films, against a bar of 2% and 22% for predicting no change", "least_change_taken_as_resolved": "4%"}, "mean coordination number": {"bar": "missed, with an error in a change of 13% (15% among films), against a bar of 10% and 69% for predicting no change", "least_change_taken_as_resolved": "17%"}}}, "caution": "Some of these results are doubtful; see the notes after them.", "density_g_per_cm3": {"mean": 3.041, "standard_error": 0.032, "cells": 6}, "youngs_modulus_gpa": {"mean": 163.923, "standard_error": 2.794, "cells": 6}, "refractive_index": {"mean": 1.772, "standard_error": 0.009, "cells": 4}, "static_dielectric_constant": {"mean": 8.721, "standard_error": 0.427, "cells": 4}, "tauc_gap_ev": {"mean": 5.06, "standard_error": 0.078, "cells": 4}, "mean_coordination": {"mean": 4.25, "standard_error": 0.04, "cells": 6}, "mean_bond_length_angstrom": {"mean": 1.793, "standard_error": 0.004, "cells": 6}, "formation_energy_ev_per_atom": {"mean": -2.571, "standard_error": 0.01, "cells": 6}, "reuss_lower_bound_on_youngs_modulus_gpa": 152.588, "neighbours": {"Al": {"N": {"number": 1.263, "median_distance_angstrom": 1.884}, "O": {"number": 3.146, "median_distance_angstrom": 1.813}}, "B": {"N": {"number": 1.55, "median_distance_angstrom": 1.45}, "O": {"number": 1.45, "median_distance_angstrom": 1.397}}, "N": {"Al": {"number": 2.726, "median_distance_angstrom": 1.884}, "B": {"number": 0.326, "median_distance_angstrom": 1.45}, "Si": {"number": 0.558, "median_distance_angstrom": 1.705}}, "O": {"Al": {"number": 2.51, "median_distance_angstrom": 1.813}, "B": {"number": 0.113, "median_distance_angstrom": 1.397}, "Si": {"number": 0.276, "median_distance_angstrom": 1.663}}, "Si": {"N": {"number": 1.71, "median_distance_angstrom": 1.705}, "O": {"number": 2.29, "median_distance_angstrom": 1.663}}}, "spectrum": {"note": "Near and below the gap it includes the defect states that so fast a quench leaves.", "photon_energy_ev": [4.1, 4.6, 5.1, 5.6, 6.1, 6.6, 7.1, 7.6, 8.1], "epsilon_2": [0.01, 0.015, 0.056, 0.152, 0.299, 0.537, 0.846, 1.32, 1.644]}, "notes_on_the_results": {"known_limit": "Over the 6 cells of amorphous Al₈₀Si₁₂B₈ oxynitride with 27% N, 2 of the 20 B atoms have only two neighbours. The learned potential's fast quench often leaves such atoms, so boron's coordination here, and the properties that depend on it, needn't be a real glass's.", "remarks": ["HSE06's highest filled and lowest empty levels at Γ, which may be a defect's, lie 4.76, 4.10, 3.88, 4.29 eV apart in the cells. It puts the six levels on each side of the gap 0.94 eV further apart, on average, than r²SCAN does.", "Tauc's line is fitted to the cells' mean r²SCAN spectrum of independent electrons, raised by that much, where α is 30,000 to 200,000 cm⁻¹. α first reaches 10,000 cm⁻¹ at 5.20 eV and 100,000 cm⁻¹ at 6.75 eV.", "The cells' own indices are 1.763, 1.797, 1.772, 1.756, and those cells' mean density is 3.041 g/cm³."]}, "run_times": ["melt and quench on the learned potential PET-MAD-S 1.6 (with VASP's single points, to correct its pressure), 6 runs (100 to 102 atoms): 3,529 to 7,956 s each on 4 vCPUs (AMD EPYC, Intel Xeon).", "r²SCAN+rVV10 relaxation in VASP, 6 runs (100 to 102 atoms): 218 to 386 s each on 16 vCPUs (AMD EPYC).", "r²SCAN response to a field in VASP, 4 runs (100 to 102 atoms): 355 to 821 s each on 16 vCPUs (AMD EPYC, Intel Xeon).", "r²SCAN+rVV10 force constants in VASP, 4 runs (100 to 102 atoms): 462 to 1,115 s each on 16 vCPUs (AMD EPYC).", "r²SCAN+rVV10 elastic constants in VASP, 6 runs (100 to 102 atoms): 503 to 954 s each on 16 vCPUs (AMD EPYC, Intel Xeon).", "HSE06 levels in VASP, 4 runs (100 to 102 atoms): 113 to 123 s each on 16 vCPUs (AMD EPYC).", "r²SCAN optical spectrum in VASP, 4 runs (100 to 102 atoms): 408 to 582 s each on 16 vCPUs (AMD EPYC)."]}